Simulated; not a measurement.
{"formula": "LiNb10O18", "space_group": "P2_1/c", "property": "surface energy and work function", "of": {"face": "(0 1 0)", "termination": "half a plane of O, with Nb at 1.02 Å, 2 Nb at 1.15 Å, 2 Nb at 1.26 Å, LiO8 at 2.32 Å, 2 Nb at 3.38 Å, 2 Nb at 3.50 Å, Nb at 3.63 Å, 10 O at 4.67 Å and Nb at 5.72 Å beneath it as cut"}, "method": {"name": "r²SCAN on a slab", "program": "dft", "known_error": "In our r²SCAN tests, work functions were 0.2 eV too low on average and up to 0.7 (37 faces of 16 crystals), and five elements' mean surface energies within 21% of measurement; compounds' are untested."}, "notes": ["The surface stress is rough: in our test on one face of a metal, it went from 0.8 to 1.9 N/m with the mesh and the thickness.", "The cut leaves half of one plane on each side, and a face that ends in a whole plane can have very different values.", "The cut breaks 10.6 Nb–O (1.91 to 2.16 Å) and 7.9 Li–O (2.74 to 2.91 Å) bonds per nm², for the two new faces together.", "The slab is bare and stoichiometric. A learned potential (PET-OMat) chose its cut and starting positions, from which r²SCAN relaxed it, with its middle held. A reconstruction may have been missed, and no other thickness was tried."], "caution": "Some of these results are doubtful; see the notes after them.", "values": {"surface_energy_J_per_m2": 1.32, "work_function_eV": 5.28, "tensile_surface_stress_averaged_over_directions_N_per_m": -0.4, "outer_atoms_move_out_from_slab_middle_A": {"O": {"least": -0.15, "greatest": 0.08}}}, "structure": {"cell": {"a": 7.895, "b": 9.393, "c": 10.229, "beta": 110.25}, "sites": [["Li", "2a", 0, 0, 0], ["Nb", "4e", 0.0065, 0.1154, 0.6704], ["Nb", "4e", 0.1762, 0.6259, 0.1252], ["Nb", "4e", 0.1979, 0.1251, 0.4823], ["Nb", "4e", 0.3927, 0.1104, 0.2695], ["Nb", "4e", 0.3856, 0.6388, 0.4414], ["O", "4e", 0.0118, 0.2391, 0.85], ["O", "4e", 0.1913, 0.7449, 0.4637], ["O", "4e", 0.2012, 0.0021, 0.3001], ["O", "4e", 0.1947, 0.5145, 0.3062], ["O", "4e", 0.2038, 0.2461, 0.1455], ["O", "4e", 0.4102, 0.0087, 0.0916], ["O", "4e", 0.3975, 0.5034, 0.1114], ["O", "4e", 0.4126, 0.7292, 0.2793], ["O", "4e", 0.4218, 0.2377, 0.4291]], "relaxed_in": "r²SCAN", "starting_structure": "a calculated one from the Materials Project", "slab": {"atoms": 116, "thickness_A": 18.8, "surface_cell": {"a": 7.89, "b": 10.23, "gamma": 69.7}}}, "ground_state": {"method": "r²SCAN", "program": "dft", "energy_above_hull_meV_per_atom": 32, "magnetic_order": "none", "kind_of_order_is_decided_in_this_method": false}, "notes_on_the_results": {"notes": ["Relaxing forms new Li–O bonds of 1.97 Å in place of severed ones.", "It moves Li atoms by up to 1.1 Å, so the values are of a face that has rearranged, and may no longer end as it was cut.", "Relaxed in a learned potential, the crystal itself gains a little by distorting, which may have lowered this surface energy by up to 0.08 J/m².", "The remaining notes are on the crystal's structure and ground state.", "The magnetic order is undecided, since the lowest states are too close to rank with confidence.", "The ground state's Fermi level lies about 0.3 eV above a gap of about 0.4 eV, with 2 electrons between them for every 58 atoms."]}, "run_times": {"this_property": ["The learned potential PET-OMat, first guess at the structure, which DFT may not use (58 atoms): 11 s on 4 vCPUs (Intel Xeon).", "The learned potential PET-OMat, screening and relaxations of candidate slabs, 6 runs: from 9 s (at most 112 atoms) to 21 min (at most 200 atoms, 12 faces) on 16 vCPUs, summing to 27 min.", "r²SCAN relaxation in a fixed cell, 4 runs (116 atoms, cell with vacuum): from 7.8 min (15 k-points, 8 steps) to 14 min (20 k-points, 18 steps) on 16 vCPUs (Intel Xeon), summing to 48 min.", "r²SCAN single point, 7 runs: from 93 s (58 atoms, 280 k-points) to 12 min (116 atoms, 42 k-points, cell with vacuum) on 16 vCPUs, summing to 38 min.", "Together these used 30 vCPU-hours.", "These runs were for 4 cuts of its faces together."]}}